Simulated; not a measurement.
{"formula": "VMo3Rh6", "space_group": "P2_1/m", "property": "relaxed structure and formation energy", "method": {"name": "r²SCAN", "program": "dft", "known_error": "On magnetic metals in our tests, it missed measured formation enthalpies by 0.08 eV per atom and volumes by 2% on average. Its competing phases and elements may have used any of our builds. Put on one zero, their energies agreed within 0.13 meV per atom in nine of ten, but about one magnetic run in fifty ended in another state."}, "notes": ["A learned potential took the relaxation's first steps, and DFT finished it. No distortion of lower symmetry was looked for, except any that an order of spins or orbitals brings, so the crystal may be unstable against one.", "The hull is built from a list of measured and predicted phases of these elements, in the same method. Most of those were relaxed by a learned potential and then loosely by DFT, which in a few left the potential's cell as it was.", "In our tests the cohesive energies of 22 transition metals missed by 0.4 eV per atom on average, and a compound carries its elements' errors in proportion.", "The states at the Fermi level are averaged over about 0.1 eV.", "A label such as Mo1 counts that element's sites, in the structure's order.", "The formation energy is relative to bcc V, bcc Mo and fcc Rh.", "Our list of phases has no other structure of this formula, so none was compared.", "r²SCAN can give a metal moments that are too large, or that the real one lacks, and can choose the wrong order."], "caution": "Some of these results are doubtful; see the notes after them.", "structure": {"cell": {"a": 7.228, "b": 4.36, "c": 9.442, "beta": 108.55}, "sites": [["V", "2e", 0.0969, 0.25, 0.0715], ["Mo", "2e", 0.3048, 0.25, 0.8701], ["Mo", "2e", 0.702, 0.25, 0.4673], ["Mo", "2e", 0.9026, 0.25, 0.2643], ["Rh", "2e", 0.103, 0.25, 0.5676], ["Rh", "2e", 0.3008, 0.25, 0.3653], ["Rh", "2e", 0.4988, 0.25, 0.1691], ["Rh", "2e", 0.5001, 0.25, 0.6685], ["Rh", "2e", 0.7068, 0.25, 0.9676], ["Rh", "2e", 0.9044, 0.25, 0.7707]], "relaxed_in": "r²SCAN", "before_relaxation": {"source": "a calculated one from the Alexandria database", "space_group": "P2_1/m", "cell": {"a": 7.283, "b": 4.4, "c": 9.52, "beta": 108.61}, "sites": [["V", "2e", 0.097, 0.25, 0.0713], ["Mo", "2e", 0.304, 0.25, 0.8707], ["Mo", "2e", 0.7018, 0.25, 0.4676], ["Mo", "2e", 0.9024, 0.25, 0.2638], ["Rh", "2e", 0.1025, 0.25, 0.5681], ["Rh", "2e", 0.2995, 0.25, 0.3646], ["Rh", "2e", 0.4989, 0.25, 0.1689], ["Rh", "2e", 0.5008, 0.25, 0.6681], ["Rh", "2e", 0.7091, 0.25, 0.9687], ["Rh", "2e", 0.9063, 0.25, 0.7727]]}}, "values": {"formation_energy_eV_per_atom": -0.266, "energy_above_hull_meV_per_atom": 19, "cohesive_energy_eV_per_atom": 5.69, "band_gap_eV": 0.0, "states_at_fermi_level_per_eV_per_atom": 0.68, "unenhanced_sommerfeld_coefficient_mJ_per_K2_per_mol_of_atoms": 1.6, "density_g_per_cm3": 11.26, "volume_Å3_per_atom": 14.1, "magnetic_order": "ferromagnetic", "kind_of_order_is_decided_in_this_method": false, "net_moment_μB_per_formula_unit": 0.67, "dimensions_of_bonding": 3, "is_polar": false, "nearest_neighbours_Å": {"V–Mo": 2.63, "V–Rh": 2.64, "Mo–Rh": 2.66, "Rh–Rh": 2.66}, "neighbours": {"V": "2 Mo at 2.63 and 2.77 Å, 8 Rh at 2.64 to 2.75 Å and 2 V at 2.71 Å [anticuboctahedron]", "Mo1": "9 Rh at 2.68 to 2.76 Å, 2 Mo at 2.72 Å and 1 V at 2.77 Å [anticuboctahedron]", "Mo2": "11 Rh at 2.67 to 2.77 Å and 1 Mo at 2.75 Å [anticuboctahedron]", "Mo3": "1 V at 2.63 Å, 8 Rh at 2.66 to 2.77 Å and 3 Mo (2 at 2.72 and 1 at 2.75 Å) [anticuboctahedron]", "Rh1": "7 Mo at 2.67 to 2.77 Å and 5 Rh (3 at 2.72, 1 at 2.73 and 1 at 2.74 Å) [anticuboctahedron]", "Rh2": "7 Rh at 2.68 to 2.77 Å, 1 V at 2.70 Å and 4 Mo (2 at 2.70, 1 at 2.73 and 1 at 2.75 Å) [anticuboctahedron]", "Rh3": "6 Rh at 2.66 to 2.77 Å, 5 Mo at 2.69 to 2.77 Å and 1 V at 2.75 Å [anticuboctahedron]", "Rh4": "8 Rh at 2.66 to 2.77 Å and 4 Mo (3 at 2.71 and 1 at 2.74 Å) [anticuboctahedron]", "Rh5 and Rh6": "3 V at 2.64 to 2.74 Å, 5 Rh at 2.68 to 2.77 Å and 4 Mo at 2.66 to 2.77 Å [anticuboctahedron]"}, "lowest_mixture_of_other_formulas": [{"formula": "MoRh2", "space_group": "Pnma", "share_of_atoms": 0.45, "formation_energy_eV_per_atom": -0.256, "structure_is_from": "Alexandria"}, {"formula": "VRh3", "space_group": "P6_3/mmc", "share_of_atoms": 0.4, "formation_energy_eV_per_atom": -0.424, "structure_is_from": "the Materials Project"}, {"formula": "Mo", "share_of_atoms": 0.15}], "energy_above_that_mixture_meV_per_atom": 19}, "notes_on_the_results": {"notes": ["The VRh₃ in the mixture lies 9 meV per atom below a measured form, which is in space group Pm-3m (COD 1523066).", "The magnetic order is undecided, since the lowest states are too close to rank with confidence."]}, "run_times": {"relaxation_and_ground_state": ["The learned potential PET-OMat, first guess at the structure, which DFT may not use (20 atoms): 8 s on 4 vCPUs (Intel Xeon).", "r²SCAN single point (20 atoms, 36 k-points, spin-polarised): 64 s on 4 vCPUs (Intel Xeon).", "r²SCAN single point, 15 runs: from 17 s (20 atoms, 120 k-points, light settings) to 3.2 min (80 atoms, 36 k-points, spin-polarised, light settings) on 16 vCPUs (Intel Xeon), summing to 17 min.", "r²SCAN relaxation, 4 runs (spin-polarised): from 84 s (20 atoms, 140 k-points, 5 steps) to 5.2 min (40 atoms, 168 k-points, 6 steps) on 16 vCPUs (Intel Xeon), summing to 11 min.", "r²SCAN single point, 4 runs (spin-polarised, light settings): from 3.1 min to 7.0 min (both of those: 40 atoms, 60 k-points) on 16 vCPUs (Intel Xeon), summing to 20 min.", "r²SCAN single point with band energies (20 atoms, 336 k-points, bands at 234 k-points, spin-polarised): 2.5 min on 16 vCPUs (Intel Xeon).", "Together these used 14 vCPU-hours."]}}